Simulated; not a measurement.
{"formula": "BaTiO3", "space_group": "P4mm", "property": "point defect", "of": {"defect": "N on O's site", "site": ["O", "2c", 0.5, 0, 0.5222]}, "method": {"name": "HSE06 supercell at one k-point, with the atoms relaxed from where r²SCAN left them after a search in PBEsol, and corrected for its size, with r²SCAN's changes of energy in a larger supercell of 130 atoms", "program": "VASP 6.6.1, with our DFT code for the band gap and the permittivities, and pydefect 0.10.1 for the correction", "known_error": "Only two deep acceptors' levels were checked, which were 0.06 and 0.13 eV deeper than measured; those tests had no larger supercell and no relaxation in the hybrid."}, "notes": ["In such a compound of Ti, HSE06's gap may be too wide as well as too narrow, and the levels' depths err with it.", "The remaining notes are on the crystal's structure and ground state.", "The gap in r²SCAN is typically 20 to 30% too narrow, by our tests."], "caution": "Some of these results are doubtful; see the notes after them.", "values": {"host_band_gap_eV": 3.35, "stable_charges": null, "transition_levels": [{"charges": "+3/+2", "above_valence_band_eV": 1.33, "below_conduction_band_eV": 2.02}, {"charges": "+2/-1", "above_valence_band_eV": null, "below_conduction_band_eV": null}]}, "structure": {"cell": {"a": 3.972, "c": 4.113}, "sites": [["Ba", "1a", 0, 0, 0], ["Ti", "1b", 0.5, 0.5, 0.4819], ["O", "1b", 0.5, 0.5, 0.0391], ["O", "2c", 0.5, 0, 0.5222]], "relaxed_in": "r²SCAN", "starting_structure": "a measured one from the Crystallography Open Database"}, "ground_state": {"method": "r²SCAN", "program": "our DFT code", "energy_above_hull_meV_per_atom": 0, "magnetic_order": "none"}, "notes_on_the_results": {"notes": ["By its imaginary polar vibration the perfect crystal would distort at 0 K, and these numbers are for the undistorted form.", "Charges from +3 to −1 were calculated, in a supercell of 60 atoms whose images lie 9.8 Å apart. There, at one mean-value k-point, away from Γ, VASP relaxed 44 defect structures with PBEsol, and then, with r²SCAN, the best at each charge that the defect held. A relaxation stops, often at its first step in the second functional, once it is predicted to gain under 4 meV more in the first or 8 meV in the second, and that gain is counted. One that runs out of steps may have up to 50 meV left. The size correction (after Kumagai and Oba) uses a static permittivity taken as 21 to over 200 by axis. In our DFT code's perturbation theory with r²SCAN a polar vibration is imaginary, at 129i cm⁻¹, so the crystal has no static permittivity of its own, and that vibration is taken as real and very soft. Each of two sites of O had its own search through the charges. The numbers here are for the site O2, on which the defect costs least in r²SCAN, to within 0.05 eV, at a charge of 0.", "VASP then relaxed the perfect cell and five of the defect's structures in HSE06, on the same lattice. The perfect cell's atoms moved by up to 0.02 Å, which gained 0.09 eV, and the defect's structures were given the same moves beforehand. The valence-band top is the perfect cell's highest level, moved by r²SCAN's step from its k-point to the true top. The gap of 3.35 eV is HSE06's by our DFT code on r²SCAN's structure, plus the 0.04 eV by which relaxing widened it at the cell's k-point.", "The study in r²SCAN has these doubts. The closed shell at a charge of +1 came out unstable beside a stable open one, from whose structure it wasn't started. So a lower form or spin of it may have been missed, and its energy and levels aren't settled. The hybrid started only from its structures, so a level beside a charge of +1 isn't settled here either.", "With r²SCAN, VASP also relaxed the states that are stable or nearly so in a larger supercell, of 130 atoms whose images lie 12.6 Å apart, and corrected them likewise. That changed their energies by −0.14 eV at +3, −0.03 eV at +2, −0.02 eV at +1, +0.02 eV at 0 and +0.01 eV at −1. HSE06 wasn't run in that cell, and its energies at those charges are given the same changes. A still larger cell might move a level by up to as much again, either way.", "As the Fermi level rises through the gap, the defect's charge seems to go from +3 to +2, then −1. (+3/+2) lies 1.33 eV above the valence-band top and 2.02 eV below the conduction-band bottom. (+2/−1) isn't settled, and came out 1.50 eV above the valence-band top and 1.86 eV below the conduction-band bottom. It takes more than one electron at once (negative U), and there the charge +1 lies 0.40 eV higher and 0 lies 0.09 eV higher.", "Counting from the valence-band top, the study from r²SCAN's energies, in HSE06's gap of 3.31 eV on r²SCAN's structure, has (+3/+2) at 1.17 eV; (+2/0) at 1.33 eV; (0/−1) at 1.47 eV. Not all of that study's levels are settled.", "At a charge of −1, it has 2 Ti at 1.86 to 1.89 Å and 2 Ba at 2.83 Å, where O had 2 Ti at 1.99 Å and 2 Ba at 2.79 Å. At a charge of +2, with one unpaired electron and 83% of the atoms' spin on one N and one O, it has 1 O at 1.35 Å, 1 Ti at 2.07 Å and 2 Ba at 2.87 to 2.91 Å, where O had 2 Ti at 1.99 Å and 2 Ba at 2.79 Å (of which 1 Ti is now 2.27 Å away), and one O atom has moved 1.3 Å towards the defect's site. At a charge of +3, it has 2 O at 1.42 to 1.46 Å, 1 Ti at 1.90 Å and 2 Ba at 2.50 to 2.79 Å, where O had 2 Ti at 1.99 Å and 2 Ba at 2.79 Å (of which 1 Ti is now 3.43 Å away), and lies 1.4 Å off the site.", "The defect's own relaxation in HSE06 gained 0.12 eV at +3, 0.03 eV at +2, 0.03 eV at +1, 0.01 eV at 0 and 0.01 eV at −1.", "The following capture's numbers are only for information, and aren't settled, since one of its two states isn't counted as stable. At a charge of 0 the defect can capture an electron from the conduction-band bottom, which frees 1.94 eV. The atoms then move, by 1.9 amu^½ Å in mass-weighted distance, and give 1.18 eV to phonons, so the emission peaks at 0.76 eV. Of that relaxation, 0.39 eV is the correction for the cell's size, mostly for the ions' polarisation beyond it. The motion and its forces are only those within the cell. By the forces that set off that motion, the phonons' mean energy is 59 meV, and so the Huang–Rhys factor is 20. That makes the band 0.62 eV wide at half its height in the cold, and 0.69 eV at 300 K. The two states' parabolas cross 0.12 eV up, which is the classical barrier to capture without light. Any error in HSE06's gap passes into these energies. This capture is at the level (0/−1), 1.41 eV above the valence-band top and 1.94 eV below the conduction-band bottom. That isn't among the levels above, since the state at a charge of 0 misses being stable by 0.09 eV where it comes nearest. In that state, with one unpaired electron and 65% of the atoms' spin on one N, it has 2 Ti at 2.03 Å and 4 Ba at 2.80 to 2.94 Å, where O had 2 Ti at 1.99 Å and 4 Ba at 2.78 to 2.94 Å.", "The levels on the other site are only for information, and are from r²SCAN's energies in the first supercell, counted from HSE06's valence-band top. On O1 it costs 0.01 eV more in mid-gap, and has (+3/0) at 1.32 eV; (0/−1) at 1.37 eV.", "No charge more positive than +3 was calculated, though it may reach one, so a level may be missing. Only the nearest neighbours are listed, so longer bonds may be left out. An element's sites are numbered in the order in which the structure lists them.", "Another form of this crystal is 2 meV per atom lower, so this one may be unstable to a distortion that this supercell can't hold."]}, "run_times": {"this_property": ["Our DFT code, r²SCAN single point (5 atoms, 128 k-points): 5 s on 4 vCPUs (AMD EPYC).", "Our DFT code, HSE06 single point (5 atoms, 128 k-points): 11 s on 16 vCPUs (AMD EPYC).", "Our DFT code, r²SCAN single point with band energies (5 atoms, 250 k-points, bands at 4 k-points): 5 s on 4 vCPUs (AMD EPYC).", "Our DFT code, r²SCAN DFPT Γ-point phonons, permittivity and Born charges with their ground state (5 atoms, 250 k-points, further k-points of its own for the field's response): 31 s on 4 vCPUs (Intel Xeon).", "pydefect, finite-size charge corrections, 55 runs: 2 to 4 s each on 4 vCPUs (AMD EPYC), summing to 2.4 min.", "Its runs, timed or not, include those on the perfect crystal, and the semilocal search for the defect's structures."]}}